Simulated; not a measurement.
{"formula": "Sc5SeS4", "space_group": "Immm", "property": "plasma frequency and Fermi velocity", "method": {"name": "r²SCAN", "program": "The DFT code and BoltzTraP2 26.3.1", "known_error": "In our tests on 28 metals, its plasma frequencies missed the measured ones by 13% in the median and were mostly too high, most of all in the magnets Fe and FeSn, at 1.7 and 2.6 times the measured."}, "notes": ["BoltzTraP2 interpolated the bands from 10728 irreducible k-points. The sums over the Fermi surface are at 300 K, without spin–orbit coupling. The plasma frequency is Drude's, unscreened. All electrons are taken to have one mean free path λ, which isn't calculated. Correlations that make electrons heavier are left out."], "caution": "The crystal's structure or ground state is in some doubt; see the notes after the results.", "values": {"plasma_frequency_eV": 5.82, "rms_fermi_velocity_1e5_m_per_s": 6.64, "resistivity_times_mean_free_path_1e-16_ohm_m2": 10.1, "lowest_plasma_frequency_eV": 5.44, "highest_plasma_frequency_eV": 6.25, "resistivity_times_mean_free_path_along_best_axis_1e-16_ohm_m2": 8.99, "resistivity_times_mean_free_path_along_worst_axis_1e-16_ohm_m2": 11.1}, "structure": {"cell": {"a": 3.714, "b": 5.268, "c": 18.603}, "sites": [["Sc", "2a", 0, 0, 0], ["Sc", "4i", 0, 0, 0.1997], ["Sc", "4i", 0, 0, 0.3928], ["Se", "2d", 0.5, 0, 0.5], ["S", "4j", 0.5, 0, 0.1002], ["S", "4j", 0.5, 0, 0.2975]], "relaxed_in": "r²SCAN", "starting_structure": "a calculated one from the Alexandria database"}, "ground_state": {"method": "r²SCAN", "program": "dft", "energy_above_hull_meV_per_atom": 42, "magnetic_order": "none"}, "notes_on_the_results": {"notes": ["The plasma frequency is 6.25 eV along b, 5.73 along a and 5.44 along c, with a root mean square of 5.82. On their own k-mesh, these sums have 0.53 states per eV and atom at the Fermi level.", "The resistivity times λ is 8.99 × 10⁻¹⁶ Ω m² along b, 10.4 along a and 11.1 along c, with a harmonic mean of 10.1.", "The remaining notes are on the crystal's structure and ground state.", "Another structure of this formula, one from Alexandria in space group R-3m, lies 9 meV per atom below the crystal."]}, "run_times": {"this_property": ["r²SCAN single point with band energies, 17 runs (10 atoms, 288 k-points): from 7 s (bands at 76 k-points) to 51 s (bands at 1,788 k-points) on 16 vCPUs (AMD EPYC), summing to 7.5 min.", "BoltzTraP2, band interpolation and Boltzmann transport, 4 runs (10 atoms): from 9 s (9 bands, 507 irreducible k-points) to 16 s (9 bands, 1,296 irreducible k-points) on 4 vCPUs (AMD EPYC), summing to 47 s.", "BoltzTraP2, band interpolation and Boltzmann transport, 2 runs (10 atoms, 9 bands): 1.9 min (3,591 irreducible k-points) and 7.8 min (10,728 irreducible k-points) on 32 vCPUs (AMD EPYC).", "Together these used 7.2 vCPU-hours."]}}